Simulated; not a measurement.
{"formula": "Cu6AmO8Cl", "space_group": "Fm-3m", "property": "relaxed structure and formation energy", "method": {"name": "r²SCAN", "program": "dft", "known_error": "On compounds of Pa to Cm in our tests, with or without rVV10, it missed over 50 measured formation enthalpies by 0.07 to 0.08 eV per atom and 147 volumes by 2.2% on average."}, "notes": ["DFT took every step of the relaxation. No distortion of lower symmetry was looked for, except any that an order of spins or orbitals brings, so the crystal may be unstable against one.", "The values with spin–orbit coupling rest on a further run, with no atom moved and the spins started along c. All the others leave it out. With Pa to Cm we haven't tested the coupling's effect on the formation energy against measurement, and it can differ much between functionals and between programs.", "The hull is built from a list of measured and predicted phases of these elements, in the same method. Most of those were relaxed by a learned potential and then loosely by DFT, which in a few left the potential's cell as it was.", "In our tests the cohesive energies of 22 transition metals missed by 0.4 eV per atom on average, and a compound carries its elements' errors in proportion.", "In our tests the cohesive energies of Th to Cm missed by up to 1 eV per atom.", "The density takes Am's mass number as 243.", "Our list of phases has no other structure of this formula, so none was compared.", "Nearly all the compounds of Am from which the hull is built are copies of like elements' compounds, so a missing competing phase is likelier than usual.", "r²SCAN binds monovalent Cu in oxides too weakly against divalent Cu and the metal, by about 0.1 eV for each Cu atom in our test against measurement. So it makes Cu₂O unstable against CuO and Cu, though the real one is stable.", "A partly filled 5f shell has several states in r²SCAN, and a calculation can end in one that is up to 0.1 eV per atom above the lowest, with another gap and another ranking of the magnetic orders. In our tests against measurement, r²SCAN bound trivalent americium too weakly, by about 0.8 eV for each Am atom, and tetravalent by 0.4. So it can make americium divalent where it really isn't.", "The moments on americium are the spins alone, without the orbital moment. In trivalent americium, the usual kind, the orbital moment cancels the spin, so americium may really have no moment.", "Americium has no stable isotope, so this crystal is radioactive.", "Without a U, r²SCAN can turn an insulating oxide or halide with moments into a metal.", "r²SCAN can give a metal moments that are too large, or that the real one lacks, and can choose the wrong order."], "caution": "Some of these results are doubtful; see the notes after them.", "values": {"formation_energy_eV_per_atom": -1.211, "energy_above_hull_meV_per_atom": 0, "cohesive_energy_eV_per_atom": 4.32, "band_gap_eV": 0.0, "states_at_fermi_level_per_eV_per_atom": 0.04, "unenhanced_sommerfeld_coefficient_mJ_per_K2_per_mol_of_atoms": 0.1, "density_g_per_cm3": 6.62, "volume_Å3_per_atom": 12.36, "magnetic_order": "ferrimagnetic", "kind_of_order_is_decided_in_this_method": true, "net_moment_μB_per_formula_unit": 6.0, "formation_energy_with_spin_orbit_eV_per_atom": -1.235, "band_gap_with_spin_orbit_eV": 0.0, "states_at_fermi_level_with_spin_orbit_per_eV_per_atom": 0.05, "dimensions_of_bonding": 3, "is_polar": false, "nearest_neighbours_Å": {"Cu–O": 1.92, "Am–O": 2.31, "Cu–Cl": 3.27}, "neighbours": {"Cu": "4 O at 1.92 Å, 2 Am at 3.27 Å, 8 Cu at 3.27 Å and 2 Cl at 3.27 Å", "Am": "8 O at 2.31 Å [AmO₈ cube]", "Cl": "12 Cu at 3.27 Å", "O": "3 Cu at 1.92 Å and 1 Am at 2.31 Å"}, "lowest_mixture_of_other_formulas": [{"formula": "CuO", "space_group": "C2/c", "share_of_atoms": 0.417, "formation_energy_eV_per_atom": -0.771, "structure_is_from": "the Materials Project"}, {"formula": "Cu7O8Cl", "space_group": "Fm-3m", "share_of_atoms": 0.333, "formation_energy_eV_per_atom": -0.733, "structure_is_by_analogy": true}, {"formula": "AmO2", "space_group": "Fm-3m", "share_of_atoms": 0.188, "formation_energy_eV_per_atom": -3.092}, {"formula": "CuCl2", "space_group": "C2/m", "share_of_atoms": 0.062, "formation_energy_eV_per_atom": -0.755, "structure_is_from": "the Materials Project"}], "energy_above_that_mixture_meV_per_atom": -18}, "structure": {"cell": {"a": 9.247}, "sites": [["Cu", "24d", 0, 0.25, 0.25], ["Am", "4a", 0, 0, 0], ["Cl", "4b", 0.5, 0.5, 0.5], ["O", "32f", 0.1441, 0.1441, 0.1441]], "relaxed_in": "r²SCAN", "before_relaxation": {"source": "a guess, made by putting other elements into another crystal's structure, with its cell estimated from like compounds, by learned potentials and a fit to DFT's volumes", "space_group": "Fm-3m", "cell": {"a": 9.244}, "sites": [["Cu", "24d", 0, 0.25, 0.25], ["Am", "4a", 0, 0, 0], ["Cl", "4b", 0.5, 0.5, 0.5], ["O", "32f", 0.1462, 0.1462, 0.1462]]}}, "notes_on_the_results": {"notes": ["The states at the Fermi level are averaged over about 0.1 eV. Its bands overlap so little that this average may be what gives it most of them, so they and the Sommerfeld coefficient are only rough.", "Through its 2 Cl and 4 O, Cu shares edges with 8 Cu and 2 Am, and corners with 14 Cu (Cu–Cl–Cu 90 to 180°). Through its 8 O, Am shares edges with 12 Cu.", "The formation energy is relative to fcc Cu, distorted double hcp Am (antiferromagnetic in r²SCAN, unlike the real metal), Cl₂ molecules and O₂ molecules.", "The relaxed crystal is itself among the listed phases, one built by analogy with a form of YCu₆ClO₈.", "In its magnetic order, a distortion strains the crystal by up to 1.8% and shifts atoms by up to 0.06 Å, which is averaged out in the structure that is given. Before that averaging, Am has 8 O (2 at 2.24 and 6 at 2.33 Å); half of Cu has 4 O (2 at 1.93 and 2 at 1.94 Å), 1/3 has 4 O (2 at 1.91 and 2 at 1.92 Å) and 1/6 has 4 O at 1.89 Å.", "It has no gap, as the valence and conduction bands overlap, by at least 0.14 eV. r²SCAN puts the filled 5f levels of americium too high and the empty ones too low, which can close a gap, and then makes its magnetic order unreliable.", "With spin–orbit coupling it has no gap, as the valence and conduction bands, of both spins together, overlap by at least 0.12 eV. Without it there is none, as they overlap by at least 0.14 eV. The two overlaps come from different k-points, so a change in them needn't all be the coupling's."]}, "run_times": {"relaxation_and_ground_state": ["r²SCAN single point, 9 runs (16 atoms, spin-polarised): from 45 s to 95 s (both of those: 5×5×5 k-mesh, light settings) on 4 vCPUs (Intel Xeon), summing to 9.8 min.", "r²SCAN single point, 12 runs (spin-polarised): from 28 s (16 atoms, 5×5×5 k-mesh, light settings) to 3.4 min (16 atoms, 8×8×8 k-mesh) on 16 vCPUs, summing to 16 min.", "r²SCAN relaxation, 9 runs (spin-polarised): from 47 s (16 atoms, 432 k-points, 2 steps) to 13 min (32 atoms, 96 k-points, 9 steps) on 16 vCPUs, summing to 47 min.", "r²SCAN single point with band energies, 4 runs (16 atoms, 8×8×8 k-mesh, spin-polarised): from 2.2 min (bands at 10 k-points) to 4.5 min (bands at 282 k-points) on 16 vCPUs (Intel Xeon), summing to 13 min.", "r²SCAN single point with density of states (16 atoms, 105 k-points, 840-point k-mesh for the density of states, spin-polarised): 58 s on 16 vCPUs (Intel Xeon).", "r²SCAN+SOC single point with density of states (16 atoms, 105 k-points, 840-point k-mesh for the density of states): 19 min on 16 vCPUs (Intel Xeon).", "r²SCAN+SOC single point with band energies (16 atoms, 105 k-points, bands at 18 k-points): 10 min on 16 vCPUs (Intel Xeon).", "Together these used 29 vCPU-hours."]}}